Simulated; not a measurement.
{"material": "amorphous SiO₂/largely crystalline HfO₂ with an oxide layer of 75% Zr and 25% Pm", "family": "dipole layers between amorphous silica and largely crystalline hafnia", "design": {"dopant": "Zr", "codopant": "Pm", "share": 25}, "added_cations_1e14_per_cm2": {"Pm": 1.81, "Zr": 5.44}, "method": "Learned potentials made this structure. NEP89 quenched the two films, and PET-MAD relaxed them, and then, with every mass set to 25 u, melted the middle of the stack at 5000 K, held it at 3200 K for 4.5 ps, cooled it to 1400 K in 9 ps and then to 100 K, and relaxed it. r²SCAN in our DFT code at 500 eV (PAW, Γ point, dipole correction) then relaxed it for up to 12 steps, towards 0.12 eV/Å. Atoms tagged 0 stayed where the potentials put them, and those tagged 2 moved as one body. The undoped stacks' and crystalline oxides' values were calculated beforehand in our DFT code, with the same PAW files. A threshold shift is the vacuum step of a blank, which is the same stack with a layer of HfO₂, less this stack's. The learned potential is poor for open 4f shells, so it melted La in place of Pm, and only the DFT relaxation tells the two apart. There Pm is trivalent, with its 4f electrons held in the core, so their levels are left out of the gap.", "check_against_measurements": "This method missed its check: for six elements, differences between mean shifts were 0.32 V off, where 0.25 was allowed and predicting no change gives 0.44. That supports a large change's direction, and not its size. The other quantities are unchecked. No measured shift was compared for Pm. No measured shift was compared for Zr.", "limits": "There is no silicon channel, gate metal or fixed charge, and the layer was put at the interface by hand. The potentials have no explicit long-range electrostatics. PET-MAD's energies favour large dipoles more than r²SCAN's do, so it probably exaggerates differences between layers. The slab's free faces can set its gap. The melt's height is fixed by an assumed volume for each oxide, which the added thickness mostly repeats.", "note": "This is one small glass. Its step scatters from glass to glass by 0.6 to 1.2 V, depending on the layer, so only the mean of many is a prediction. A state's shares are as our DFT code divides it among the atoms, and another division would give other shares.", "caution": "Some of these results are doubtful; see the notes after them.", "zero_of_the_shifts": "The blank only adds HfO₂ to HfO₂, which should shift nothing, yet its vacuum step lies 0.26 ± 0.05 V from that of the stack with no layer, for an unknown cause. So the zero of these shifts is unsure by about that much, and those from the blank were mostly more negative than the measured ones. This layer's mean shift is negative from the blank and positive from the stack with no layer, so the calculation doesn't show which way it moves a threshold.", "threshold_shift_of_all_cells_V": {"mean": -0.224, "standard_error": 0.069, "cells": 126, "mean_from_the_stack_with_no_layer": 0.037}, "r2SCAN": {"vacuum_step_hafnia_less_silica_eV": -2.645, "slab_gap_eV": 3.434, "highest_filled_state_shares": {"Si": 0.04, "O": 0.96, "Hf": 0.0, "Zr": 0.0, "Pm": 0.01}, "lowest_empty_state_shares": {"Si": 0.0, "O": 0.39, "Hf": 0.56, "Zr": 0.05, "Pm": 0.0}, "threshold_shift_V": 1.165, "largest_force_left_eV_per_angstrom": 0.203, "dopants": {"Pm": {"effective_coordination_number": 5.11, "oxygen_bond_angstrom": 2.33, "share_of_its_oxygens_on_Si": 0.5, "share_of_its_oxygens_on_Hf": 0.33}, "Zr": {"effective_coordination_number": 5.64, "oxygen_bond_angstrom": 2.101, "share_of_its_oxygens_on_Si": 0.36, "share_of_its_oxygens_on_Hf": 0.57}}, "Si_O_Si_bridges": 41, "oxygens_on_one_Si": 14, "O_O_bonds": 0}, "structure_from_the_learned_potentials": {"cell_angstrom": [10.5, 10.5, 29.0], "elements": "Si O Si O O O O O O Si O O Si O O O Si O O O Si O O O Si O O O O O Si O Si Si Si Si Si Si O O O O O Si Si O O O Si O O Si O Si Si O O Si O Si O O O O Si O O O O O Si O O Hf O O O O O O O O Hf Hf O Hf O O Hf O O O O O O O O O Hf Hf Hf Hf Hf Hf Hf O Hf O O O O O Hf Hf Hf Hf O O O Hf O O O Hf O O O Hf O O O O O Hf Hf O O O O Hf O Hf O O O Zr O Pm O Zr O O O Zr O O O O O Pm Zr Zr O O O O Zr", "tags": "00101001100001000111111100000101000011100011011011010110011001000110111021122122111211212121211222121211122111121121221122221122221212211212122111111111111111111111111", "positions_angstrom": [[4.132, 8.754, 5.772], [2.688, 8.373, 5.07], [1.779, 9.531, 13.518], [7.721, 10.191, 6.133], [0.906, 9.748, 14.867], [3.812, 10.216, 6.38], [1.936, 1.716, 5.89], [4.129, 2.717, 10.08], [7.995, 2.663, 15.103], [5.612, 3.394, 6.484], [0.353, 2.418, 7.98], [10.269, 0.332, 6.486], [8.254, 7.881, 8.308], [9.411, 3.084, 10.101], [8.756, 3.938, 7.743], [3.432, 5.638, 8.19], [9.342, 2.672, 8.574], [0.223, 2.709, 12.381], [1.36, 5.616, 12.68], [6.54, 1.728, 10.033], [4.414, 9.036, 10.194], [6.179, 4.253, 10.575], [8.001, 5.637, 11.822], [1.72, 6.587, 10.196], [0.407, 1.832, 6.442], [3.043, 1.366, 8.16], [9.001, 9.326, 8.29], [4.945, 4.82, 6.061], [0.233, 7.231, 5.392], [1.587, 8.207, 12.596], [9.237, 6.753, 5.83], [3.584, 8.032, 9.28], [8.638, 3.799, 6.116], [2.546, 6.866, 8.815], [3.883, 5.871, 6.635], [1.753, 7.31, 5.918], [1.118, 6.884, 11.722], [7.049, 4.343, 11.916], [3.758, 0.036, 10.291], [9.83, 2.774, 5.615], [2.514, 5.866, 5.74], [5.71, 3.415, 8.088], [8.031, 3.074, 12.259], [1.595, 1.832, 12.084], [7.04, 8.724, 5.914], [5.904, 9.851, 13.434], [1.526, 0.326, 12.62], [8.46, 1.379, 8.096], [5.673, 2.994, 9.662], [9.191, 0.798, 11.462], [4.424, 7.41, 6.66], [8.479, 7.095, 11.364], [5.634, 8.903, 5.11], [4.632, 8.846, 13.232], [9.333, 2.367, 11.558], [9.16, 6.843, 7.453], [8.917, 5.226, 5.402], [3.198, 1.448, 9.746], [8.067, 7.397, 9.824], [3.354, 1.25, 6.591], [6.888, 8.104, 7.436], [10.065, 7.165, 11.445], [7.098, 3.296, 5.819], [4.581, 2.198, 6.08], [8.854, 0.055, 7.246], [6.169, 8.718, 16.348], [6.165, 4.496, 13.279], [1.863, 7.658, 7.537], [7.835, 8.161, 12.42], [5.206, 7.552, 14.03], [7.729, 1.177, 15.702], [8.114, 7.74, 5.167], [9.157, 1.477, 23.875], [6.825, 8.496, 18.512], [0.899, 2.99, 15.235], [6.348, 1.475, 23.926], [9.158, 4.979, 23.873], [5.392, 8.468, 20.068], [1.418, 3.226, 22.114], [3.914, 8.476, 23.876], [8.068, 8.441, 20.247], [2.903, 3.168, 18.312], [4.414, 10.348, 19.881], [10.452, 10.224, 23.502], [8.325, 6.648, 18.118], [4.186, 3.177, 19.909], [3.908, 1.482, 23.871], [3.227, 0.11, 18.154], [7.786, 1.477, 22.403], [5.326, 1.62, 19.95], [3.95, 6.725, 21.917], [0.353, 5.246, 16.959], [9.164, 8.478, 23.876], [5.674, 6.776, 18.252], [0.363, 2.99, 18.199], [3.906, 4.98, 23.877], [6.347, 4.975, 23.927], [3.943, 3.233, 21.917], [9.393, 6.548, 16.316], [5.202, 6.726, 23.502], [6.913, 5.031, 18.452], [2.537, 4.977, 22.401], [9.314, 3.053, 19.767], [9.492, 6.765, 19.904], [4.184, 6.748, 19.792], [6.668, 3.226, 22.113], [10.455, 6.726, 23.498], [2.839, 4.996, 20.285], [3.403, 8.573, 16.702], [8.195, 1.431, 20.19], [7.273, 6.509, 15.381], [9.194, 3.225, 21.919], [1.625, 4.812, 18.471], [1.651, 1.463, 18.683], [7.785, 4.977, 22.402], [7.109, 4.509, 14.98], [9.197, 10.225, 21.918], [1.099, 4.977, 23.924], [8.061, 4.976, 20.261], [9.476, 10.147, 19.712], [1.098, 1.475, 23.93], [6.355, 8.478, 23.928], [6.672, 10.225, 22.11], [5.198, 3.227, 23.5], [4.252, 8.473, 11.736], [0.147, 8.385, 19.754], [6.673, 6.728, 22.116], [5.205, 10.225, 23.501], [1.422, 10.227, 22.114], [3.948, 10.223, 21.919], [2.879, 8.501, 20.024], [9.198, 6.728, 21.916], [9.13, 1.23, 16.648], [2.541, 8.478, 22.402], [2.534, 1.477, 22.403], [8.546, 9.53, 17.984], [5.35, 4.792, 19.699], [1.424, 6.728, 22.108], [8.352, 3.647, 18.04], [10.448, 3.225, 23.503], [8.166, 10.311, 14.914], [7.79, 8.477, 22.404], [1.105, 8.475, 23.925], [6.051, 4.504, 16.673], [3.363, 9.514, 14.03], [9.853, 3.263, 16.311], [0.158, 1.336, 20.025], [7.118, 10.468, 11.258], [2.727, 2.694, 12.855], [7.224, 8.389, 14.385], [0.136, 5.115, 19.772], [3.166, 5.007, 15.107], [2.804, 1.438, 20.329], [4.808, 10.148, 16.572], [9.131, 4.862, 15.199], [9.191, 8.104, 15.111], [6.162, 1.083, 16.06], [5.746, 10.178, 18.318], [2.779, 6.526, 18.224], [4.494, 6.522, 16.024], [1.939, 8.599, 18.114], [1.932, 4.155, 13.918], [5.946, 9.176, 9.851], [1.794, 1.747, 10.486], [0.313, 7.919, 17.044], [0.64, 10.328, 17.946], [9.919, 9.736, 16.179]]}, "structure_after_r2SCAN": {"cell_angstrom": [10.5, 10.5, 29.0], "elements": "Si O Si O O O O O O Si O O Si O O O Si O O O Si O O O Si O O O O O Si O Si Si Si Si Si Si O O O O O Si Si O O O Si O O Si O Si Si O O Si O Si O O O O Si O O O O O Si O O Hf O O O O O O O O Hf Hf O Hf O O Hf O O O O O O O O O Hf Hf Hf Hf Hf Hf Hf O Hf O O O O O Hf Hf Hf Hf O O O Hf O O O Hf O O O Hf O O O O O Hf Hf O O O O Hf O Hf O O O Zr O Pm O Zr O O O Zr O O O O O Pm Zr Zr O O O O Zr", "tags": "00101001100001000111111100000101000011100011011011010110011001000110111021122122111211212121211222121211122111121121221122221122221212211212122111111111111111111111111", "positions_angstrom": [[4.132, 8.754, 5.772], [2.688, 8.373, 5.07], [1.798, 9.341, 13.4], [7.721, 10.191, 6.133], [0.952, 9.483, 14.759], [3.812, 10.216, 6.38], [1.936, 1.716, 5.89], [4.105, 2.743, 10.073], [8.12, 2.063, 14.85], [5.612, 3.394, 6.484], [0.353, 2.418, 7.98], [10.269, 0.332, 6.486], [8.254, 7.881, 8.308], [9.376, 3.011, 10.129], [8.756, 3.938, 7.743], [3.432, 5.638, 8.19], [9.342, 2.672, 8.574], [0.202, 2.582, 12.376], [1.42, 5.453, 12.658], [6.531, 1.839, 10.224], [4.46, 9.053, 10.127], [6.149, 4.381, 10.471], [7.531, 5.993, 12.023], [1.687, 6.517, 10.154], [0.407, 1.832, 6.442], [3.043, 1.366, 8.16], [9.001, 9.326, 8.29], [4.945, 4.82, 6.061], [0.233, 7.231, 5.392], [1.539, 8.066, 12.444], [9.237, 6.753, 5.83], [3.578, 8.047, 9.276], [8.638, 3.799, 6.116], [2.546, 6.866, 8.815], [3.883, 5.871, 6.635], [1.753, 7.31, 5.918], [1.083, 6.686, 11.679], [6.868, 4.52, 11.875], [3.822, 0.061, 10.302], [9.83, 2.774, 5.615], [2.514, 5.866, 5.74], [5.71, 3.415, 8.088], [8.118, 3.482, 12.324], [1.569, 1.698, 12.042], [7.04, 8.724, 5.914], [5.87, 9.564, 13.621], [1.554, 0.178, 12.56], [8.46, 1.379, 8.096], [5.652, 3.032, 9.662], [8.83, 0.909, 11.752], [4.424, 7.41, 6.66], [8.436, 7.164, 11.323], [5.634, 8.903, 5.11], [4.645, 8.568, 13.196], [9.229, 2.426, 11.632], [9.16, 6.843, 7.453], [8.917, 5.226, 5.402], [3.203, 1.451, 9.735], [8.064, 7.306, 9.781], [3.354, 1.25, 6.591], [6.888, 8.104, 7.436], [9.982, 6.796, 11.491], [7.098, 3.296, 5.819], [4.581, 2.198, 6.08], [8.854, 0.055, 7.246], [6.376, 8.104, 16.108], [5.958, 4.298, 13.212], [1.863, 7.658, 7.537], [7.972, 8.429, 12.234], [5.231, 7.185, 13.804], [7.827, 0.643, 15.592], [8.114, 7.74, 5.167], [9.307, 0.756, 23.588], [6.942, 7.811, 18.258], [1.081, 2.416, 15.142], [6.498, 0.753, 23.638], [9.308, 4.258, 23.586], [5.524, 7.744, 19.821], [1.568, 2.504, 21.827], [4.064, 7.754, 23.589], [8.209, 7.724, 19.977], [3.033, 2.473, 18.026], [4.512, 9.624, 19.577], [10.602, 9.502, 23.215], [8.44, 5.979, 17.82], [4.326, 2.459, 19.613], [4.059, 0.76, 23.584], [3.343, -0.562, 17.801], [7.936, 0.755, 22.116], [5.442, 0.896, 19.69], [4.1, 6.003, 21.63], [0.385, 4.645, 16.807], [9.314, 7.756, 23.589], [5.775, 6.101, 17.94], [0.496, 2.329, 17.963], [4.056, 4.258, 23.59], [6.497, 4.254, 23.64], [4.093, 2.511, 21.63], [9.51, 5.981, 16.012], [5.352, 6.004, 23.215], [7.043, 4.352, 18.136], [2.687, 4.256, 22.114], [9.445, 2.335, 19.492], [9.623, 6.024, 19.614], [4.306, 6.056, 19.487], [6.818, 2.505, 21.826], [10.605, 6.005, 23.211], [2.984, 4.274, 20.002], [3.655, 7.843, 16.436], [8.332, 0.725, 19.928], [7.43, 5.949, 15.064], [9.344, 2.503, 21.632], [1.76, 4.131, 18.197], [1.775, 0.779, 18.394], [7.935, 4.255, 22.115], [7.341, 3.948, 14.588], [9.347, 9.503, 21.631], [1.249, 4.255, 23.637], [8.182, 4.299, 19.981], [9.663, 9.417, 19.443], [1.248, 0.754, 23.642], [6.505, 7.756, 23.641], [6.822, 9.504, 21.823], [5.348, 2.505, 23.213], [4.347, 8.452, 11.657], [0.28, 7.628, 19.442], [6.823, 6.006, 21.829], [5.355, 9.503, 23.214], [1.572, 9.505, 21.827], [4.098, 9.501, 21.632], [3.02, 7.838, 19.719], [9.348, 6.006, 21.629], [9.222, 0.676, 16.528], [2.691, 7.756, 22.115], [2.684, 0.755, 22.116], [8.665, 8.865, 17.749], [5.477, 4.073, 19.36], [1.574, 6.006, 21.821], [8.473, 2.968, 17.793], [10.598, 2.503, 23.215], [8.236, 9.775, 14.805], [7.94, 7.755, 22.116], [1.255, 7.753, 23.638], [6.296, 3.93, 16.298], [3.359, 9.22, 13.971], [9.972, 2.681, 16.101], [0.297, 0.651, 19.763], [6.85, 10.519, 11.443], [2.721, 2.552, 12.793], [7.337, 7.922, 14.171], [0.293, 4.397, 19.55], [3.083, 4.663, 15.156], [2.927, 0.715, 20.035], [4.963, 9.529, 16.263], [9.363, 4.295, 14.891], [9.297, 7.586, 14.831], [6.289, 0.575, 16.034], [5.84, 9.458, 18.062], [2.867, 5.866, 17.991], [4.819, 5.919, 15.689], [2.111, 7.902, 17.753], [1.851, 3.912, 13.917], [6.005, 9.248, 9.836], [1.766, 1.664, 10.447], [0.476, 7.307, 16.67], [0.74, 9.629, 17.756], [9.974, 9.173, 16.0]]}, "notes_on_the_results": {"known_limit": "Where our DFT code holds a lanthanide's 4f shell in the core, it uses pslibrary's PAW files with an added f projector. That projector was set by agreement with VASP, so a repeat in VASP isn't wholly independent. "}, "run_times": ["melt and quench of 2 cells with the learned potential PET-MAD, 64 runs (167 atoms): 2,367 to 5,759 s each on 4 vCPUs (AMD EPYC, Intel Xeon).", "r²SCAN relaxation in our DFT code, 127 runs (167 atoms): 127 to 958 s each on 16 vCPUs (AMD EPYC, Intel Xeon).", "HSE06 single point in our DFT code, 4 runs (167 atoms): 510 to 1,216 s each on 16 vCPUs (AMD EPYC, Intel Xeon)."]}